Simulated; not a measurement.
{"material": "amorphous SiO₂/largely crystalline HfO₂ with an oxide layer of 50% Ge and 50% In", "family": "dipole layers between amorphous silica and largely crystalline hafnia", "design": {"dopant": "In", "codopant": "Ge", "share": 50}, "added_cations_1e14_per_cm2": {"Ge": 3.63, "In": 3.63}, "method": "Learned potentials made this structure. NEP89 quenched the two films, and PET-MAD relaxed them, and then, with every mass set to 25 u, melted the middle of the stack at 5000 K, held it at 3200 K for 4.5 ps, cooled it to 1400 K in 9 ps and then to 100 K, and relaxed it. r²SCAN at 500 eV (PAW, Γ point, dipole correction) then relaxed it for up to 12 steps, towards 0.12 eV/Å. Atoms tagged 0 stayed where the potentials put them, and those tagged 2 moved as one body. The undoped stacks' and crystalline oxides' values were calculated beforehand in the DFT code, with the same PAW files. A threshold shift is the vacuum step of a blank, which is the same stack with a layer of HfO₂, less this stack's.", "check_against_measurements": "This method missed its check: for six elements, differences between mean shifts were 0.32 V off, where 0.25 was allowed and predicting no change gives 0.44. That supports a large change's direction, and not its size. The other quantities are unchecked. No measured shift was compared for Ge. No measured shift was compared for In.", "limits": "There is no silicon channel, gate metal or fixed charge, and the layer was put at the interface by hand. The potentials have no explicit long-range electrostatics. PET-MAD's energies favour large dipoles more than r²SCAN's do, so it probably exaggerates differences between layers. The slab's free faces can set its gap. The melt's height is fixed by an assumed volume for each oxide, which the added thickness mostly repeats.", "note": "This is one small glass. Its step scatters from glass to glass by 0.6 to 1.2 V, depending on the layer, so only the mean of many is a prediction. A state's shares are as the DFT code divides it among the atoms, and another division would give other shares.", "zero_of_the_shifts": "The blank only adds HfO₂ to HfO₂, which should shift nothing, yet its vacuum step lies 0.26 ± 0.05 V from that of the stack with no layer, for an unknown cause. So the zero of these shifts is unsure by about that much, and those from the blank were mostly more negative than the measured ones. This layer's mean shift is negative from the blank and positive from the stack with no layer, so the calculation doesn't show which way it moves a threshold.", "threshold_shift_of_all_cells_V": {"mean": -0.031, "standard_error": 0.067, "cells": 126, "mean_from_the_stack_with_no_layer": 0.234}, "r2SCAN": {"vacuum_step_hafnia_less_silica_eV": -1.482, "slab_gap_eV": 3.025, "highest_filled_state_shares": {"O": 0.95, "Si": 0.0, "Hf": 0.01, "In": 0.01, "Ge": 0.02}, "lowest_empty_state_shares": {"O": 0.56, "Si": 0.02, "Hf": 0.06, "In": 0.31, "Ge": 0.05}, "threshold_shift_V": 0.1, "largest_force_left_eV_per_angstrom": 0.272, "dopants": {"Ge": {"effective_coordination_number": 4.28, "oxygen_bond_angstrom": 1.787, "share_of_its_oxygens_on_Si": 0.0, "share_of_its_oxygens_on_Hf": 0.73}, "In": {"effective_coordination_number": 4.13, "oxygen_bond_angstrom": 2.088, "share_of_its_oxygens_on_Si": 0.46, "share_of_its_oxygens_on_Hf": 0.38}}, "Si_O_Si_bridges": 45, "oxygens_on_one_Si": 6, "O_O_bonds": 0}, "structure_from_the_learned_potentials": {"cell_angstrom": [10.5, 10.5, 29.0], "elements": "O O O O O O O O Si O Si O O O Si O Si O O Si O Si O O Si Si Si O O O Si O O O Si O Si O O O Si O O O O O O O O Si Si Si Si O Si O O O O Si O O Si O Si O Si O O O Si Si Hf O O Hf Hf O O O O Hf O O O O O Hf O Hf O O O O Hf O O Hf O Hf O Hf O O O O O O Hf O O O O Hf Hf Hf O Hf O O Hf O O O Hf O Hf O O O Hf Hf O O Hf O Hf O O O Hf O Hf O O O O O O O O In Ge O In In O Ge O O In O O O Ge Ge", "tags": "0010101011011011001010000001111001010101011010001010001011110011101010112121222212122121111211212112121222112222121121221121221221221121111212111111111111111111111111", "positions_angstrom": [[5.346, 7.885, 5.498], [6.791, 5.822, 5.899], [5.91, 0.171, 10.058], [0.037, 2.566, 6.714], [6.798, 6.573, 12.037], [3.437, 4.273, 8.133], [8.731, 4.871, 12.188], [1.665, 0.792, 5.746], [3.732, 8.709, 13.001], [8.572, 0.457, 10.411], [1.586, 2.216, 6.508], [7.305, 5.017, 9.96], [3.436, 8.487, 14.585], [2.336, 8.826, 7.244], [7.327, 0.852, 9.476], [2.3, 3.31, 10.408], [7.77, 0.373, 6.346], [4.191, 5.452, 5.874], [6.362, 3.97, 12.304], [1.474, 7.513, 7.721], [4.762, 2.069, 11.744], [8.383, 5.905, 6.168], [7.542, 0.557, 7.942], [5.347, 9.317, 7.694], [9.937, 8.491, 5.958], [5.214, 8.133, 8.809], [2.143, 9.734, 5.883], [0.592, 4.072, 12.121], [5.247, 8.517, 12.521], [3.886, 8.423, 9.675], [1.77, 10.39, 12.181], [5.153, 6.782, 7.894], [8.458, 3.424, 8.033], [4.252, 2.108, 9.218], [2.932, 2.97, 8.948], [3.354, 10.279, 12.654], [5.375, 6.476, 6.296], [1.049, 9.551, 13.348], [8.534, 5.994, 7.793], [2.824, 7.737, 11.97], [9.028, 3.075, 6.535], [7.672, 9.128, 12.032], [9.892, 4.901, 9.821], [8.937, 9.77, 6.047], [0.111, 6.663, 11.779], [9.098, 7.178, 5.421], [3.725, 9.862, 5.442], [1.899, 6.135, 6.941], [1.672, 9.649, 10.712], [8.52, 4.809, 8.903], [6.496, 8.097, 11.588], [2.922, 4.879, 6.702], [5.168, 9.394, 6.066], [10.449, 7.977, 7.412], [8.181, 0.194, 11.985], [0.84, 8.941, 5.179], [6.363, 8.034, 9.954], [1.423, 1.458, 12.03], [7.079, 1.29, 12.465], [1.806, 3.02, 11.956], [6.382, 10.398, 5.633], [2.355, 1.893, 7.894], [2.469, 8.249, 10.419], [6.762, 2.351, 9.839], [6.001, 2.457, 12.759], [8.192, 1.866, 5.838], [5.311, 1.688, 10.283], [2.261, 3.598, 5.91], [1.644, 7.337, 9.34], [8.988, 4.465, 5.683], [10.117, 5.178, 11.426], [7.253, 5.091, 11.594], [3.962, 2.318, 23.396], [9.275, 0.484, 19.626], [2.673, 4.072, 23.766], [5.388, 7.365, 18.543], [1.297, 4.07, 22.296], [0.174, 9.321, 22.0], [7.954, 5.814, 21.806], [7.949, 9.315, 21.805], [7.959, 1.557, 15.298], [3.959, 9.318, 23.397], [3.707, 8.275, 17.73], [5.428, 5.819, 21.998], [5.113, 7.568, 23.817], [3.194, 3.757, 16.095], [2.701, 9.319, 21.814], [5.286, 1.022, 18.124], [8.85, 3.112, 17.879], [0.134, 4.239, 18.389], [6.075, 9.322, 18.412], [7.919, 7.567, 23.758], [2.227, 10.359, 18.082], [4.176, 7.544, 20.089], [1.296, 7.571, 22.298], [9.193, 8.724, 18.294], [2.668, 0.569, 23.768], [3.02, 9.268, 19.718], [1.564, 7.755, 20.067], [3.964, 5.818, 23.394], [6.74, 0.702, 20.215], [6.548, 4.07, 22.291], [0.941, 8.643, 16.908], [10.359, 7.571, 23.821], [5.115, 4.069, 23.819], [2.671, 7.572, 23.769], [5.81, 2.944, 17.007], [9.405, 5.903, 18.17], [9.207, 9.318, 23.389], [2.704, 5.822, 21.813], [0.177, 2.321, 22.0], [5.423, 9.321, 22.001], [1.748, 4.071, 20.082], [9.209, 2.32, 23.39], [2.83, 9.37, 16.325], [0.203, 10.099, 18.439], [5.11, 0.57, 23.821], [2.588, 2.051, 19.704], [7.917, 0.571, 23.754], [10.358, 0.57, 23.818], [9.88, 7.325, 16.642], [1.467, 5.682, 18.024], [7.92, 4.072, 23.767], [7.02, 7.51, 20.075], [6.54, 0.57, 22.289], [7.951, 2.328, 21.806], [7.725, 9.487, 19.59], [0.18, 5.822, 22.005], [10.362, 4.068, 23.82], [6.781, 5.85, 18.159], [1.294, 0.57, 22.296], [9.209, 5.818, 23.392], [9.488, 4.035, 20.052], [5.512, 2.445, 14.262], [6.543, 7.57, 22.288], [4.216, 5.421, 18.556], [2.585, 5.989, 19.621], [7.273, 1.32, 17.949], [1.423, 0.364, 20.222], [2.702, 2.316, 21.814], [8.052, 5.54, 19.706], [5.425, 2.321, 22.0], [8.16, 2.259, 19.675], [5.247, 5.579, 16.188], [1.115, 2.304, 18.273], [0.539, 6.334, 15.065], [9.519, 8.578, 15.015], [4.077, 0.536, 19.773], [7.816, 4.233, 15.755], [2.59, 3.359, 13.398], [4.366, 0.39, 16.465], [0.132, 7.75, 13.459], [7.632, 2.641, 16.584], [7.932, 7.015, 16.023], [9.237, 0.073, 14.9], [1.652, 4.634, 14.839], [9.43, 0.372, 12.926], [7.006, 5.624, 16.356], [10.206, 0.659, 16.774], [0.393, 3.506, 16.106], [3.754, 1.984, 14.957], [1.992, 1.01, 15.48], [6.882, 3.946, 20.122], [3.985, 2.722, 18.463], [0.935, 1.91, 16.541], [4.509, 4.21, 17.234]]}, "structure_after_r2SCAN": {"cell_angstrom": [10.5, 10.5, 29.0], "elements": "O O O O O O O O Si O Si O O O Si O Si O O Si O Si O O Si Si Si O O O Si O O O Si O Si O O O Si O O O O O O O O Si Si Si Si O Si O O O O Si O O Si O Si O Si O O O Si Si Hf O O Hf Hf O O O O Hf O O O O O Hf O Hf O O O O Hf O O Hf O Hf O Hf O O O O O O Hf O O O O Hf Hf Hf O Hf O O Hf O O O Hf O Hf O O O Hf Hf O O Hf O Hf O O O Hf O Hf O O O O O O O O In Ge O In In O Ge O O In O O O Ge Ge", "tags": "0010101011011011001010000001111001010101011010001010001011110011101010112121222212122121111211212112121222112222121121221121221221221121111212111111111111111111111111", "positions_angstrom": [[5.346, 7.885, 5.498], [6.791, 5.822, 5.899], [5.963, 0.187, 10.065], [0.037, 2.566, 6.714], [6.828, 6.609, 12.029], [3.437, 4.273, 8.133], [8.844, 5.034, 12.175], [1.665, 0.792, 5.746], [3.809, 8.499, 12.863], [8.661, 0.447, 10.3], [1.586, 2.216, 6.508], [7.339, 5.018, 9.999], [3.46, 7.913, 14.317], [2.336, 8.826, 7.244], [7.368, 0.872, 9.463], [2.292, 3.252, 10.409], [7.77, 0.373, 6.346], [4.191, 5.452, 5.874], [6.51, 3.997, 12.42], [1.474, 7.513, 7.721], [4.935, 2.045, 11.778], [8.383, 5.905, 6.168], [7.542, 0.557, 7.942], [5.347, 9.317, 7.694], [9.937, 8.491, 5.958], [5.214, 8.133, 8.809], [2.143, 9.734, 5.883], [0.43, 3.667, 12.039], [5.316, 8.576, 12.404], [3.886, 8.436, 9.649], [1.68, 10.179, 12.188], [5.153, 6.782, 7.894], [8.458, 3.424, 8.033], [4.257, 2.115, 9.253], [2.932, 2.97, 8.948], [3.304, 10.088, 12.736], [5.375, 6.476, 6.296], [1.016, 9.224, 13.312], [8.534, 5.994, 7.793], [2.91, 7.567, 11.837], [9.028, 3.075, 6.535], [7.755, 9.17, 11.99], [9.913, 4.797, 9.775], [8.937, 9.77, 6.047], [0.572, 6.294, 11.668], [9.098, 7.178, 5.421], [3.725, 9.862, 5.442], [1.899, 6.135, 6.941], [1.648, 9.481, 10.714], [8.52, 4.809, 8.903], [6.6, 8.127, 11.533], [2.922, 4.879, 6.702], [5.168, 9.394, 6.066], [10.449, 7.977, 7.412], [8.367, 0.207, 11.89], [0.84, 8.941, 5.179], [6.403, 8.046, 9.913], [1.512, 1.242, 11.948], [7.377, 1.397, 12.362], [1.783, 2.826, 11.921], [6.382, 10.398, 5.633], [2.355, 1.893, 7.894], [2.481, 8.139, 10.348], [6.798, 2.374, 9.804], [6.218, 2.435, 12.756], [8.192, 1.866, 5.838], [5.364, 1.705, 10.267], [2.261, 3.598, 5.91], [1.66, 7.24, 9.3], [8.988, 4.465, 5.683], [10.234, 4.969, 11.371], [7.341, 5.136, 11.631], [4.245, 1.295, 23.07], [9.556, -0.424, 19.392], [2.956, 3.048, 23.44], [5.71, 6.41, 18.222], [1.58, 3.047, 21.97], [0.457, 8.297, 21.673], [8.237, 4.79, 21.479], [8.232, 8.292, 21.478], [8.028, 0.526, 15.029], [4.242, 8.295, 23.07], [4.005, 7.427, 17.463], [5.71, 4.796, 21.672], [5.396, 6.545, 23.491], [3.521, 2.836, 15.93], [2.984, 8.295, 21.487], [5.631, 0.073, 17.868], [9.081, 2.265, 17.57], [0.418, 3.333, 18.107], [6.416, 8.339, 18.072], [8.202, 6.544, 23.431], [2.57, 9.718, 17.811], [4.481, 6.566, 19.763], [1.579, 6.548, 21.972], [9.474, 7.928, 17.97], [2.951, -0.455, 23.441], [3.278, 8.257, 19.4], [1.872, 6.678, 19.764], [4.247, 4.795, 23.068], [6.991, -0.274, 19.883], [6.831, 3.047, 21.965], [1.267, 7.895, 16.807], [10.642, 6.548, 23.495], [5.398, 3.046, 23.492], [2.954, 6.548, 23.443], [6.201, 2.044, 16.909], [9.801, 5.061, 17.967], [9.49, 8.295, 23.062], [2.987, 4.799, 21.486], [0.46, 1.298, 21.674], [5.706, 8.298, 21.675], [2.012, 3.1, 19.751], [9.492, 1.296, 23.063], [3.181, 8.687, 16.166], [0.49, 9.379, 18.106], [5.393, -0.453, 23.494], [2.874, 0.995, 19.339], [8.2, -0.452, 23.427], [10.64, -0.454, 23.491], [10.107, 6.602, 16.447], [1.909, 4.629, 17.606], [8.203, 3.049, 23.44], [7.31, 6.524, 19.749], [6.823, -0.453, 21.962], [8.234, 1.304, 21.479], [8.02, 8.547, 19.277], [0.463, 4.798, 21.678], [10.645, 3.045, 23.493], [7.14, 4.895, 17.817], [1.577, -0.453, 21.97], [9.492, 4.794, 23.065], [9.762, 3.054, 19.758], [5.663, 2.153, 14.225], [6.826, 6.547, 21.961], [4.591, 4.451, 18.305], [2.921, 4.97, 19.314], [7.635, 0.323, 17.656], [1.679, -0.702, 19.91], [2.985, 1.293, 21.488], [8.338, 4.554, 19.391], [5.708, 1.298, 21.674], [8.441, 1.312, 19.356], [5.544, 4.676, 15.924], [1.277, 1.326, 18.023], [0.969, 5.743, 15.007], [9.818, 7.821, 14.813], [4.37, -0.517, 19.496], [8.064, 3.27, 15.366], [2.649, 3.076, 13.304], [4.735, -0.48, 16.188], [0.788, 7.163, 13.455], [7.913, 1.7, 16.267], [8.268, 6.074, 15.719], [9.543, -0.701, 14.503], [2.095, 4.096, 15.14], [9.7, 0.276, 12.722], [7.319, 4.683, 16.01], [10.47, -0.127, 16.381], [0.67, 2.741, 15.924], [3.881, 1.312, 14.338], [2.334, 0.288, 15.23], [7.151, 2.966, 19.809], [4.286, 1.742, 18.222], [1.203, 1.121, 16.238], [4.88, 3.251, 16.992]]}, "run_times": ["melt and quench of 2 cells with the learned potential PET-MAD, 64 runs (166 atoms): 2,093 to 8,731 s each on 4 vCPUs (AMD EPYC, Intel Xeon).", "r²SCAN relaxation, 128 runs (166 atoms): 123 to 1,197 s each on 16 vCPUs (AMD EPYC, Intel Xeon).", "HSE06 single point, 4 runs (166 atoms): 577 to 977 s each on 16 vCPUs (AMD EPYC, Intel Xeon)."]}